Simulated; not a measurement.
{"formula": "Sr2TbCu2GaO7", "space_group": "Ima2", "property": "magnetic ground state among collinear orders", "method": {"name": "r²SCAN+U (U = 3 eV on Cu)", "program": "our DFT code", "known_error": "It can choose the wrong order, or give one to a crystal that really has none, and on three antiferromagnets of divalent Cu in our tests, r²SCAN with a U made the strongest coupling 1.3 to 1.9 times the measured one. Its competing phases and elements may have used one too. Put on one zero, their energies agreed within 0.13 meV per atom in nine of ten, but about one magnetic run in fifty ended in another state."}, "notes": ["The moments are spins alone, and a site's is that within a sphere whose radius is about 0.4 of its atom's shortest bond.", "Tb is calculated as trivalent, with its 4f electrons held in the core, so their moment and levels are left out. Its PAW file is pslibrary's, regenerated with an added f projector that was set by agreement with VASP.", "Tb's filled 4f level can really lie above the anions' bands, and narrow the gap greatly.", "In our tests on ten oxides and oxychlorides of divalent Cu, the gap in r²SCAN with a U missed measured ones by 0.4 eV on average, and was from 1.0 too narrow to 0.4 too wide."], "caution": "Some of these results are doubtful; see the notes after them.", "structure": {"cell": {"a": 22.845, "b": 5.484, "c": 5.39}, "sites": [["Sr", "8c", 0.1508, 0.0158, 0], ["Tb", "4a", 0, 0, 0.0029], ["Cu", "8c", 0.0729, 0.5007, 0.0033], ["Ga", "4b", 0.25, 0.5703, 0.9612], ["O", "4b", 0.25, 0.619, 0.6127], ["O", "8c", 0.0623, 0.2464, 0.25], ["O", "8c", 0.0647, 0.7528, 0.7563], ["O", "8c", 0.1762, 0.0433, 0.5257]], "relaxed_in": "r²SCAN+U (U = 3 eV on Cu)", "starting_structure": "a calculated one from the Materials Project"}, "values": {"magnetic_order_without_4f_moments": "antiferromagnetic", "kind_of_order_is_decided_in_this_method": true, "net_moment_without_4f_moments_μB_per_formula_unit": 0.0, "site_moments_without_4f_moments_μB": {"Cu": [0.59, -0.59]}, "list_of_orders": [{"order": "spins opposed in all of the Cu–Cu pairs at 3.39 Å, all at 3.85 Å, none at 5.40 Å and all at 8.03 Å", "energy_meV_per_magnetic_atom": -168}, {"order": "the ground state's order (spins opposed in all of the Cu–Cu pairs at 3.39 Å, all at 3.85 Å, none at 5.40 Å and none at 8.03 Å)", "energy_meV_per_magnetic_atom": -168}, {"order": "spins opposed in none of the Cu–Cu pairs at 3.39 Å, all at 3.85 Å, none at 5.40 Å and all at 8.03 Å", "energy_meV_per_magnetic_atom": -164}, {"order": "spins opposed in none of the Cu–Cu pairs at 3.39 Å, all at 3.85 Å, none at 5.40 Å and none at 8.03 Å", "energy_meV_per_magnetic_atom": -164}, {"order": "parallel spins", "energy_meV_per_magnetic_atom": 0}]}, "ground_state": {"method": "r²SCAN+U", "program": "our DFT code", "energy_above_hull_meV_per_atom": 0}, "notes_on_the_results": {"notes": ["By their coarse meshes of k-points, the list's energies can be several meV off.", "Spins are opposed in all of the Cu–Cu pairs at 3.33 Å and in all at 3.84 Å. The pairs that O bridges at over 140° are Cu–O–Cu at 3.84 Å (166 to 169°), all opposed.", "This is the lowest state found from 14 collinear starts. The list's distances and energies, per Cu, are from rougher runs with fewer k-points, on the structure relaxed from parallel spins. With the two compared states relaxed and with the full k-points, this state lies 174 meV per Cu below parallel spins. The list leaves out further states, from −106 up. In the list, the state at 0 is a metal.", "The electrons with a U may settle in several states, and this is the lowest that a search found in this cell."]}}